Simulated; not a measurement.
{"formula": "Ca5Si2O8(CO3)", "space_group": "P2_1/c", "property": "point defect", "of": {"defect": "Cl on O's site", "site": ["O", "4e", 0.0337, 0.1523, 0.6162]}, "method": {"name": "DD-RSH-CAM supercell at one k-point, with the atoms held where r²SCAN left them after a search in PBEsol, and corrected for its size", "program": "VASP 6.6.1, with our DFT code for the band gap and the permittivities, and pydefect 0.10.1 for the correction", "known_error": "Seventeen donors' levels were 0.19 eV from measured ones on average, but the six deeper than 0.1 eV were 0.4 off and the worst 1.7."}, "notes": ["Charges from +1 to −1 were calculated, in a supercell of 152 atoms whose images lie 12.4 Å apart. There, at one mean-value k-point, away from Γ, VASP relaxed twelve defect structures with PBEsol, and then, with r²SCAN, the best at each charge that the defect held. A relaxation stops, often at its first step in the second functional, once it is predicted to gain under 4 meV more in the first or 8 meV in the second, and that gain is counted. One that runs out of steps may have up to 50 meV left. The size correction (after Kumagai and Oba) uses a static permittivity of 8.6 to 11.8 by axis. Of three sites it is on the one that is lowest at a charge of +1, by 0.00 and 1.56 eV in PBEsol. Its other charges were started only there, and on another site its levels may differ. Of the eleven sites that O has, only three were calculated.", "Only the nearest neighbours are listed, so longer bonds may be left out.", "In our tests on nine oxides of Zn, Cd or main-group metals, DD-RSH-CAM's gap was always wider than the measured one, by 0.7 eV on average. So this gap may be too wide, and levels may lie nearer one edge or both than is given.", "The remaining notes are on the crystal's structure and ground state.", "The gap in r²SCAN is typically 20 to 30% too narrow, by our tests."], "caution": "Some of these results are doubtful; see the notes after them.", "values": {"host_band_gap_eV": 8.55, "stable_charges": null, "transition_levels": [{"charges": "+1/-1", "above_valence_band_eV": null, "below_conduction_band_eV": null}]}, "structure": {"cell": {"a": 14.145, "b": 6.687, "c": 10.456, "beta": 101.35}, "sites": [["Ca", "4e", 0.0445, 0.0608, 0.2602], ["Ca", "4e", 0.111, 0.7418, 0.0323], ["Ca", "4e", 0.3262, 0.0082, 0.1333], ["Ca", "4e", 0.3308, 0.0086, 0.5458], ["Ca", "4e", 0.4264, 0.6599, 0.3595], ["Si", "4e", 0.1044, 0.2497, 0.0266], ["Si", "4e", 0.4434, 0.223, 0.3666], ["C", "4e", 0.2196, 0.6994, 0.3114], ["O", "4e", 0.0305, 0.1617, 0.8991], ["O", "4e", 0.0337, 0.1523, 0.6162], ["O", "4e", 0.1288, 0.7181, 0.2924], ["O", "4e", 0.1653, 0.0686, 0.1095], ["O", "4e", 0.17, 0.0766, 0.4769], ["O", "4e", 0.2638, 0.6974, 0.2141], ["O", "4e", 0.2703, 0.688, 0.4289], ["O", "4e", 0.3887, 0.1667, 0.7349], ["O", "4e", 0.4031, 0.505, 0.8607], ["O", "4e", 0.418, 0.1641, 0.9948], ["O", "4e", 0.4406, 0.7415, 0.1265]], "relaxed_in": "r²SCAN", "starting_structure": "a measured one from the Crystallography Open Database"}, "ground_state": {"method": "r²SCAN", "program": "our DFT code", "energy_above_hull_meV_per_atom": 0, "magnetic_order": "none"}, "notes_on_the_results": {"notes": ["VASP then ran DD-RSH-CAM on three of the defect's structures and on the perfect cell, with the atoms held. Those are the states that were stable in r²SCAN or might become so, and the hybrid hasn't tested any other charge. The valence-band top is the perfect cell's highest level, moved by r²SCAN's step from its k-point to the true top, and the gap of 8.5 eV is DD-RSH-CAM's by our DFT code. DD-RSH-CAM's share of exact exchange falls from 100% at short range to 35% at long range, which is the inverse of the crystal's electronic permittivity, and is half way between at 0.3 Å.", "The study in r²SCAN has these doubts. At a charge of −1, but for the move of the conduction-band bottom to HSE06's, electrons are bound hardly more deeply than in the perfect crystal, if at all, and may lie on the host. So that charge isn't counted. Whether a charge more negative than +1 is stable isn't known, since that turns on an energy that this method can't give. The hybrid ran only on its structures, so a level beside a charge of −1 isn't settled here either.", "As the Fermi level rises through the gap, the defect's charge seems to go from +1 to −1. (+1/−1) isn't settled, and came out 6.68 eV above the valence-band top and 1.87 eV below the conduction-band bottom. It takes more than one electron at once, but there the charge 0 lies 0.08 eV higher, so near that a negative U isn't shown.", "Counting from the valence-band top, the study from r²SCAN's energies, in HSE06's gap of 6.4 eV, has (+1/−1) at 4.93 eV. That puts (+1/−1) 1.46 eV below HSE06's conduction-band bottom. Not all of that study's levels are settled.", "At a charge of +1, it has 1 Si at 2.16 Å and 3 Ca at 2.71 to 2.88 Å, where O had 1 Si at 1.64 Å and 4 Ca at 2.34 to 3.05 Å (of which 1 Ca is now 3.15 Å away), and lies 0.7 Å off the site. At a charge of −1, it has 4 Ca at 2.55 to 2.74 Å, 6 O at 2.74 to 3.00 Å and 1 Si at 2.97 Å, where O had 1 Si at 1.64 Å, 3 Ca at 2.34 to 2.43 Å and 5 O at 2.58 to 2.97 Å, and lies 0.5 Å off the site, and one Si atom has moved 1.1 Å away from the defect's site.", "At a charge of −1, DD-RSH-CAM leaves a force of 0.7 eV/Å, net of any in the perfect cell, on an atom, so that state might gain up to some tenths of an eV by relaxing."]}, "run_times": {"this_property": ["Our DFT code, r²SCAN DFPT permittivity and Born charges with their ground state (76 atoms, 12 k-points, further k-points of its own for the field's response): 2.7 min on 16 vCPUs (Intel Xeon).", "Our DFT code, RPA@r²SCAN dielectric matrix at one q-point with its ground state (76 atoms, 2 k-points, 4,045 empty bands, 100 eV screening cutoff): 6.7 min on 16 vCPUs (AMD EPYC).", "Our DFT code, DD-RSH-CAM single point (76 atoms, 9 k-points): 8.8 min on 32 vCPUs (Intel Xeon).", "Our DFT code, DD-RSH-CAM's screened stand-in single point with band energies (76 atoms, 9 k-points, bands at 1 k-point): 7.0 min on 32 vCPUs (Intel Xeon).", "Our DFT code, r²SCAN single point (76 atoms, 12 k-points): 11 s on 16 vCPUs (AMD EPYC).", "Our DFT code, HSE06 single point with band energies (76 atoms, 9 k-points, bands at 1 k-point): 6.3 min on 32 vCPUs (AMD EPYC).", "Our DFT code, r²SCAN single point with band energies (76 atoms, 30 k-points, bands at 4 k-points): 28 s on 16 vCPUs (AMD EPYC).", "Our DFT code, r²SCAN DFPT Γ-point phonons, permittivity and Born charges with their ground state (76 atoms, 12 k-points, further k-points of its own for the field's response): 6.1 min on 16 vCPUs (AMD EPYC).", "pydefect, finite-size charge corrections, 13 runs: 2 to 3 s each on 4 vCPUs, summing to 31 s.", "Its runs, timed or not, include those on the perfect crystal, and the semilocal search for the defect's structures."]}}